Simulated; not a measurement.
{"film": "amorphous Na₂Si₂O₅", "guest": "Ag", "charge": "+1", "method": "Plane-wave PAW DFT in our DFT code, at Γ, in fixed periodic cells with one added atom of the guest. Many starts were proposed by a learned potential, and r²SCAN found every structure here, with a cutoff of 330 eV, coarse grids and a held total spin. Energies are single points at those structures, with a free spin and the program's search for lower electronic states, in r²SCAN, r²SCAN+rVV10 and PBEsol at 570 eV, and in HSE06 and DD-PBE0 at 510 eV. (The cutoffs are smooth, and the program's warnings quote their upper ends, 10% higher.) Another method may prefer another site, spin or path than r²SCAN's. DD-PBE0 is PBE0 with 1/ε∞ of exact exchange, here 0.44. A full shell with a wide gap was tested for a magnetic state only in r²SCAN. There is no spin–orbit coupling, and no thermal or zero-point term. A cell's highest filled and lowest empty Kohn–Sham levels are given where they lie at the guest, shifted for its images, which can put them outside the gap.", "cells": "The film is modelled by 6 periodic cells, with no surface, which were chosen from 8 for a low energy, a wide gap and few dangling bonds. First the learned potential PET-MAD-S 1.6 quenched them from the melt at a median rate of about 70 K/ps, with springs to keep hot anions from pairing. r²SCAN, in an earlier build of our DFT code, then aged each by keeping whichever of over 100 local disturbances lowered it, and r²SCAN+rVV10 relaxed it to zero stress. This record uses 2 of them.", "check_against_measurements": "This film and charge haven't been checked. In the method's main check, which it missed, singly charged ions' barriers in SiO₂ and As₂Se₃ were about a quarter too low. Six looser comparisons were from 56% too low to 31% too high, and four disputed or doubtful measurements were missed by factors of 2 to 9.", "known_errors": "Cells' barriers scatter by a median 21% of their mean. A missed chain leaves a barrier too high, and a missed site too low. Searched twice as hard from another seed, 11 barriers under 2.8 eV moved by a mean of 7% (37% at worst). Higher ones are usually too high: 11 moved by a mean of 12% (39% at worst), mostly downwards. The RPA, at r²SCAN's structures, differed from 113 full shells' barriers by a mean of 4%, and VASP's r²SCAN from 14 barriers by 1%. In cells four times as large, 9 barriers at charge +1 moved by a mean of 1.4%, and 3 other saddles weren't found again. Real films have rarer and deeper traps, and other defects, than a few small cells do.", "film_alone": {"atoms_in_a_cell": {"Na": 24, "O": 60, "Si": 24}, "density_g_per_cm3": 2.49, "r²SCAN_permittivity_at_Γ_as_a_median_of_three_cells": {"static": 5.92, "optical": 2.27}, "gap_at_Γ_eV": {"r²SCAN": 4.28, "r²SCAN+rVV10": 4.16, "PBEsol": 3.69, "HSE06": 5.36, "DD-PBE0": 8.0}}, "definitions": "A cell's barrier is the highest top on the lowest chain of hops found that takes the guest from its lowest site to a site at least 10 Å away, and counts from the lowest site. The search, in r²SCAN, pulled the guest from the low sites in many directions, ran elastic bands between some of them, converged the saddles that mattered, and relaxed to both sides of each. The other methods were run only at the first site and r²SCAN's one or two highest tops, so they can miss their own highest. It's that atom's own barrier, with no field and no other defect. The charge is the whole cell's, and the barrier has no correction for its images. The film's strain energy is that of its atoms as they stand, with the guest taken away, over the untouched film. Its lasting change compares the last site with the first, each emptied and relaxed. Two of the film's atoms count as bonded up to 0.33 Å over their covalent radii's sum, unless both are Si, Ge, B or P and they share two or more N, O or C neighbours. A bond is listed as broken or made only if their distance also changes by over 0.5 Å, and a metal's contacts with metals, Si or Ge aren't listed.", "this_charge's_mean_energy_over_the_stablest_at_mid-gap_eV": {"r²SCAN": 0.0, "HSE06": 0.0}, "mean_barrier_eV": {"r²SCAN": 1.11, "r²SCAN+rVV10": 1.11, "PBEsol": 1.12, "HSE06": 1.13, "DD-PBE0": 1.1}, "methods_spread_percent_of_r²SCAN's": 3, "methods_agree_on_the_cells'_order": true, "rates": {"about": "log₁₀ of the rate a second of such a move, from each method's mean barrier, with an assumed prefactor of 10¹³ a second, no field, and the film and the charge unchanged. An error of 0.2 eV is 1.5 powers of ten at 400 °C.", "100 °C": {"r²SCAN": -2.0, "r²SCAN+rVV10": -2.0, "PBEsol": -2.1, "HSE06": -2.3, "DD-PBE0": -1.9, "r²SCAN's_slowest_and_fastest_cells": [-5.8, 1.8]}, "400 °C": {"r²SCAN": 4.7, "r²SCAN+rVV10": 4.7, "PBEsol": 4.6, "HSE06": 4.5, "DD-PBE0": 4.8, "r²SCAN's_slowest_and_fastest_cells": [2.6, 6.8]}}, "by_cell": {"cell 1": {"search": "207 pulls and 9 bands met 152 sites and 24 converged saddles, in 13,246 force calls, of which the last 3,986 gained little or nothing.", "barrier_eV": {"r²SCAN": 1.4, "r²SCAN+rVV10": 1.39, "PBEsol": 1.31, "HSE06": 1.42, "DD-PBE0": 1.41, "RPA on r²SCAN's orbitals, at Γ only, with a screening cutoff of 400 eV": 1.42}, "r²SCAN": {"lowest_site": {"film's_bonds_changed": {"broken": {"Na–O": 6}, "made": {"Na–O": 4}}, "neighbours_Å": "O 2.27, O 2.30, O 2.39, Na 2.78, Na 3.61", "guest's_Bader_charge_e": 0.6, "cell's_moment_μB": 0, "highest_filled_level": {"over_the_film's_valence_edge_eV": -0.42, "share_on_the_guest": 0.47}, "film's_strain_energy_eV": 1.03, "atoms_within_3.6_Å_of_the_guest_xyz": "O -0.92 2.03 -0.43; O -0.73 -2.07 -0.67; O 2.10 -0.23 1.11; Na 1.66 -2.22 -0.13; Na -1.07 1.21 -2.56; O 0.57 -0.32 -2.97; Na -2.57 1.35 1.32; O -2.67 -0.65 -1.75; Si -0.32 3.26 0.38; O 0.76 2.85 1.54; Si -1.90 -2.16 -1.79; Si 2.23 -0.13 2.69; O -1.05 1.51 3.02; Na 3.21 1.50 0.10"}, "highest_top": {"distance_from_the_lowest_site_Å": 8.0, "film's_bonds_changed_since_then": {"broken": {"Na–O": 7}, "made": {"Na–O": 7}}, "neighbours_Å": "O 2.25, O 2.28, O 2.39, Na 2.54, Na 2.80, Na 2.97, Na 3.04", "guest's_Bader_charge_e": 0.59, "cell's_moment_μB": 0, "highest_filled_level": {"over_the_film's_valence_edge_eV": -0.04, "share_on_the_guest": 0.46}, "film's_strain_energy_eV": 1.75, "atoms_within_3.6_Å_of_the_guest_xyz": "O -0.84 -1.30 -1.64; O -1.81 1.14 0.80; O 1.01 1.18 1.82; Na 1.46 -0.87 -1.90; O 0.85 -1.45 2.19; Na -2.16 0.84 -1.58; O 2.67 -0.94 0.19; Na -1.42 -1.94 1.75; Si 0.65 0.06 2.90; O 1.96 1.36 -1.81; Na -0.05 3.01 0.39; Na 2.77 1.39 0.42; Si 2.10 -1.98 1.23; Si -1.93 1.14 2.36; O -1.02 0.02 3.15"}, "hops": [{"top_eV": 0.96, "neighbours_at_the_top_Å": "O 2.13, O 2.15, O 2.55, Na 2.73, Na 3.00", "next_site_eV": 0.15, "neighbours_there_Å": "O 2.28, O 2.34, O 2.54, O 2.56", "guest_moves_Å": 4.5, "film's_largest_move_Å": 2.8, "lesser_sites_passed": 2}, {"top_eV": 1.19, "neighbours_at_the_top_Å": "O 2.23, O 2.23, O 2.64, O 2.66, Na 2.69, Na 3.04", "next_site_eV": 0.34, "neighbours_there_Å": "O 2.28, O 2.31, O 2.33, O 2.64, Na 2.95, Na 3.01, Na 3.12", "guest_moves_Å": 3.6, "film's_largest_move_Å": 2.7, "lesser_sites_passed": 2}, {"top_eV": 1.4, "neighbours_at_the_top_Å": "O 2.25, O 2.28, O 2.39, Na 2.54, Na 2.80, Na 2.97, Na 3.04", "next_site_eV": 0.19, "neighbours_there_Å": "O 2.26, O 2.29, O 2.53, O 2.64, Na 2.88, Na 3.04, Na 3.41", "guest_moves_Å": 3.7, "film's_largest_move_Å": 3.3, "lesser_sites_passed": 1}, {"top_eV": 0.44, "neighbours_at_the_top_Å": "O 2.24, O 2.26, O 2.55, Na 2.85", "next_site_eV": 0.21, "neighbours_there_Å": "O 2.23, O 2.24, O 2.56, Na 2.81", "guest_moves_Å": 0.1, "film's_largest_move_Å": 2.7}, {"top_eV": 0.68, "neighbours_at_the_top_Å": "O 2.17, O 2.46, Na 3.18", "next_site_eV": 0.34, "neighbours_there_Å": "O 2.21, O 2.24, O 2.45, Na 3.03", "guest_moves_Å": 3.0, "film's_largest_move_Å": 1.1, "lesser_sites_passed": 1}], "film's_bonds_changed_at_the_end": {"broken": {"Na–O": 13}, "made": {"Na–O": 12}}, "lasting_change_in_the_film_eV": 0.31}}, "cell 2": {"search": "337 pulls and 10 bands met 105 sites and 34 converged saddles, in 11,107 force calls, of which the last 3,733 gained little or nothing.", "barrier_eV": {"r²SCAN": 0.83, "r²SCAN+rVV10": 0.83, "PBEsol": 0.92, "HSE06": 0.84, "DD-PBE0": 0.79}, "r²SCAN": {"lowest_site": {"film's_bonds_changed": "none", "neighbours_Å": "O 2.06, O 2.09, Na 2.80, Na 2.82", "guest's_Bader_charge_e": 0.54, "cell's_moment_μB": 0, "film's_strain_energy_eV": 0.84, "atoms_within_3.6_Å_of_the_guest_xyz": "O 0.26 -0.17 2.04; O 0.12 0.48 -2.03; Na 0.82 -1.73 -2.05; Na 1.06 2.16 1.48; O -1.63 -1.97 1.44; Si -0.60 1.89 -2.19; O -0.26 2.86 -0.88; Si -0.83 -1.20 2.66; O -2.23 1.75 -2.16"}, "highest_top": {"distance_from_the_lowest_site_Å": 3.7, "film's_bonds_changed_since_then": {"broken": {"Na–O": 6}, "made": {"Na–O": 3}}, "neighbours_Å": "O 2.31, O 2.38, O 2.57", "guest's_Bader_charge_e": 0.7, "cell's_moment_μB": 0, "lowest_empty_level": {"over_the_film's_valence_edge_eV": 2.79, "share_on_the_guest": 0.37}, "film's_strain_energy_eV": 0.82, "atoms_within_3.6_Å_of_the_guest_xyz": "O 1.83 -1.32 -0.51; O -0.66 1.66 -1.58; O -1.36 -0.71 2.07; O -0.91 -0.81 -2.54; O 0.63 -2.28 1.68; O 0.98 0.10 2.76; Si 0.03 -1.23 2.82; Si 1.90 -2.38 0.66; Si -0.57 0.75 -2.97; Na 3.25 0.53 -0.33; Na -3.08 1.64 -0.14"}, "hops": [{"top_eV": 0.83, "neighbours_at_the_top_Å": "O 2.31, O 2.38, O 2.57", "next_site_eV": 0.61, "neighbours_there_Å": "O 2.36, O 2.42, O 2.47, O 2.48, O 2.55, Na 2.86, Na 3.69", "guest_moves_Å": 6.9, "film's_largest_move_Å": 2.4, "lesser_sites_passed": 4}, {"top_eV": 0.81, "neighbours_at_the_top_Å": "O 2.12, O 2.15, Na 3.12", "next_site_eV": 0.34, "neighbours_there_Å": "O 2.18, O 2.45, O 2.53, Na 3.11, Na 3.19", "guest_moves_Å": 3.3, "film's_largest_move_Å": 1.1, "lesser_sites_passed": 1}, {"top_eV": 0.45, "neighbours_at_the_top_Å": "O 2.23, O 2.62, Na 3.19", "next_site_eV": 0.02, "neighbours_there_Å": "O 2.15, O 2.16, Na 3.11", "guest_moves_Å": 2.0, "film's_largest_move_Å": 1.0}, {"top_eV": 0.21, "neighbours_at_the_top_Å": "O 2.17, O 2.21, Na 2.80, Na 3.06", "next_site_eV": 0.06, "neighbours_there_Å": "O 2.19, O 2.23, O 2.64, Na 2.98", "guest_moves_Å": 0.3, "film's_largest_move_Å": 2.0}, {"top_eV": 0.14, "neighbours_at_the_top_Å": "O 2.17, O 2.21, Na 3.08", "next_site_eV": 0.02, "neighbours_there_Å": "O 2.08, O 2.09, Na 2.84, Na 3.46", "guest_moves_Å": 1.4, "film's_largest_move_Å": 0.7}], "film's_bonds_changed_at_the_end": {"made": {"Na–O": 1}}, "lasting_change_in_the_film_eV": 0.0}}}, "run_times": ["further relaxations at one charge, in r²SCAN at the searches' cutoff, in our DFT code, 2 runs (109 atoms): 63 to 68 s each on one H200.", "a stretch of the search for hops, in r²SCAN at the searches' cutoff, in our DFT code, 2 runs (109 atoms): 1,124 to 1,200 s each on one H200.", "bands that could complete a lower chain, in r²SCAN at the searches' cutoff, in our DFT code (109 atoms): 34 s on one H100.", "single points in r²SCAN, with the search for lower states, in our DFT code, 7 runs (108 to 109 atoms): 60 to 551 s each on 8 vCPUs (AMD EPYC, Intel Xeon).", "single points in r²SCAN, then r²SCAN+rVV10, then PBEsol, with the search for lower states, in our DFT code, 5 runs (109 atoms): 73 to 161 s each on 8 vCPUs (AMD EPYC, Intel Xeon).", "single points in HSE06, then DD-PBE0, with the search for lower states, in our DFT code, 5 runs (109 atoms): 14 to 22 s each on one H200.", "relaxations of the film with the guest taken out, in r²SCAN at the searches' cutoff, in our DFT code, 2 runs (108 atoms): 130 to 188 s each on 4 vCPUs (AMD EPYC).", "single point with r²SCAN, then the RPA, in our DFT code, 2 runs (109 atoms): 37 to 47 s each on one H200."]}